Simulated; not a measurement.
{"formula": "MgNiAu2", "space_group": "I-4m2", "property": "band gap", "method": {"name": "HSE06, without phonons or spin–orbit coupling", "program": "dft", "known_error": "In our tests HSE06 closed several narrow gaps, of up to 0.3 eV, and an optical one of 0.75 eV. A zero can also be false where the real crystal has a lower symmetry."}, "structure": {"cell": {"a": 3.903, "c": 8.082}, "sites": [["Mg", "2a", 0, 0, 0], ["Ni", "2c", 0, 0.5, 0.25], ["Au", "2b", 0, 0, 0.5], ["Au", "2d", 0, 0.5, 0.75]], "relaxed_in": "r²SCAN", "starting_structure": "a calculated one from the Alexandria database"}, "values": {"band_gap_eV": 0.0, "band_gap_with_spin_orbit_eV": null}, "ground_state": {"method": "r²SCAN", "program": "dft", "energy_above_hull_meV_per_atom": 88, "band_gap_eV": 0.0, "band_gap_with_spin_orbit_eV": 0.0, "magnetic_order": "none"}, "notes_on_the_results": {"notes": ["HSE06 with spin–orbit coupling wasn't run, since so plain a metal would have no gap with it either."]}, "run_times": {"this_property": ["HSE06 single point with band energies (4 atoms, 245 k-points, bands at 7 k-points): 24 s on 16 vCPUs (Intel Xeon)."]}}